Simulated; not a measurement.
{"formula": "CrZn5", "space_group": "Cmmm", "property": "orbital make-up of the electronic states", "method": {"name": "r²SCAN, with Löwdin's projections of the states", "program": "our DFT code", "known_error": "In our tests on 61 crystals, our DFT code and VASP agreed within 0.05 eV on a centre and 1 point on a share nine times in ten, but another choice of orbitals often changes a share by 10 to 60% of itself, and typically moves a centre by 0.1 eV, or by 0.3 for an early metal's d and 0.7 for a metal's p."}, "notes": ["Our DFT code projects the states on free atoms' orbitals, made orthogonal by Löwdin's method, and our own script averages over energy, so counts and shares are approximate.", "A shell's centre is the mean energy of the middle 80% of its filled states, over all its element's atoms, and its marks are the means around their 10% and 90% points. Its count includes its share of the bonds, so a formally empty shell has one too.", "In our tests against measurement (in arXiv:1505.05245 and arXiv:2007.11150), r²SCAN put the d states of Zn and Cd 1.6 to 3.2 eV too high.", "Energies are from the Fermi level, and states are counted down to −17 eV. A shell may have gaps between its marks, so its centre is a mean and needn't be a level. Weight in a distant band can pull a mark far out, and the centre too.", "Densities of states are of both spins, and are converged to about 5%, except beside narrow peaks and in dips. Those at the Fermi level are averaged over about 0.1 eV, so beside a steep edge they take in its tail.", "The remaining notes are on the crystal's structure and ground state.", "r²SCAN puts the magnetic metals Cr, Fe and Co too low in energy beside many of their compounds, so one that has been made can seem unstable, most of all where that element is among its competing phases.", "A non-collinear magnetic order, of which none was calculated, may be lower.", "r²SCAN can give a metal moments that are too large, or that the real one lacks, and can choose the wrong order."], "caution": "Some of these results are doubtful; see the notes after them.", "structure": {"cell": {"a": 3.792, "b": 11.47, "c": 3.911}, "sites": [["Cr", "2a", 0, 0, 0], ["Zn", "2c", 0.5, 0, 0.5], ["Zn", "4i", 0, 0.3291, 0], ["Zn", "4j", 0, 0.1638, 0.5]], "relaxed_in": "r²SCAN", "starting_structure": "a calculated one from the Alexandria database"}, "values": {"filled_shells": {"Cr 3d": {"electrons_per_atom": 5.4, "centre_eV": -2.04, "lower_mark_eV": -4.5, "upper_mark_eV": -0.8}, "Zn 3d": {"electrons_per_atom": 10.0, "centre_eV": -7.81, "lower_mark_eV": -8.5, "upper_mark_eV": -7.3}}, "states_at_the_fermi_level_per_eV_per_atom": 0.32, "mean_states_per_eV_per_atom_in_ranges_from_the_fermi_level": {"−1.5 to 0 eV": 0.39, "−0.3 to 0 eV": 0.3, "0 to 0.3 eV": 0.33, "0 to 1.5 eV": 0.33}, "shares_at_the_fermi_level_percent": {"Cr 3d": 33, "Zn 3d": 2, "the rest": 64}, "states_at_the_fermi_level_per_eV_per_atom_of_its_element": {"Cr 3d": 0.64, "Zn 3d": 0.008}}, "ground_state": {"method": "r²SCAN", "program": "our DFT code", "energy_above_hull_meV_per_atom": 53, "magnetic_order": "antiferromagnetic"}, "notes_on_the_results": {"notes": ["Within 1.5 eV of the Fermi level the density of states, per eV and atom and averaged over about 0.1 eV, is highest (0.53) at −1.25 eV. Within 1.5 eV of the Fermi level it is lowest (0.28) at +0.80 eV.", "The rest of the states lies in shells that aren't named, such as most elements' outer s, or in no orbital, as between the atoms. At the Fermi level it is so large that the named shells are a poor description. Most metals' empty p shells aren't projected on, so their neighbours' counts and shares take in part of that weight.", "The remaining notes are on the crystal's structure and ground state.", "In its magnetic order, a distortion strains the crystal by up to 0.9% and shifts atoms by up to 0.01 Å, which is averaged out in the structure that is given."]}, "run_times": {"this_property": ["Our DFT code, r²SCAN single point with density of states (12 atoms, 270 k-points, 1,836-point k-mesh for the density of states, spin-polarised): 48 s on 16 vCPUs (AMD EPYC)."]}}